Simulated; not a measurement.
{"film": "amorphous In–Ga–Zn oxide (In:Ga:Zn = 3:1:1)", "defect": "one added Cl", "series": "Added Cl atoms in amorphous In–Ga–Zn oxide (In:Ga:Zn = 3:1:1), from site to site", "method": "Plane-wave PAW DFT in our DFT code, at the one k-point (¼, ¼, ¼) and at the film's own fixed lattice. r²SCAN found the structures, with the middle of a smooth cutoff at 330 eV in the searches and then at 540 eV. HSE06, DD-PBE0 and HISS are single points at those structures, at 510 eV. DD-PBE0 has 1/ε∞ = 0.26 of exact exchange, by the film's calculated ε∞, and HISS is a double range-separated hybrid. An even number of electrons was relaxed without spin, and then tested for a lower magnetic state in r²SCAN, but not in the hybrids. \"HSE06, relaxed\" is no single point, but has each structure converged again in HSE06. At each charge DFT relaxed starting structures about the site. Where a first round of those gave a form of the wanted sort, with an even number of electrons, a learned potential proposed more. The lowest form of that sort was taken, which needn't be the lowest in the cell. Where hops were searched, it then settled, step by step, into any lower minimum that it reaches with its charge kept, either over less than 0.2 eV or, if that minimum is no hop away, by a way no higher than its lowest hop. The film wasn't annealed about it. Only the ion Cl⁻ was searched, between the film's atoms or in the place of an O that it pushes out. The first starts lay within about 3.5 Å of the chosen O, and were followed wherever they relaxed to. A formation energy has the Fermi level at the same method's conduction edge, counts Cl from ½Cl₂ at rest, and has Kumagai and Oba's correction for a charge's images. The edges are from a 2×2×2 mesh through Γ. Electrons that spread over more than a quarter of the atoms are the band's, and give no value. Atoms' charges and spins, lengths and harmonic wavenumbers are r²SCAN's, the last with all but the defect's own atoms held. A free energy adds the ideal gases, those atoms' modes and an O₂'s spin states, less the chosen O's three modes for each O of the film that those atoms include or replace, and no other change in the film's vibrations or edges. To see whether the glass itself had relaxed, each of r²SCAN's forms was undone and relaxed, which can miss a gain. A form one hop away wasn't, and may include one. It's the end of a hop that was recorded, and others may end lower. In, Ga and Zn count as bonded to O, F or N within 2.65, 2.35 and 2.5 Å, and to Cl within 0.35 more. Two anions are bonded within 2.1 Å, or 2.3 with Cl. A metal's count of O leaves out an added O₂. Its bond to O is broken or made if it passes that length by 0.15 Å on both sides. Coordinates are in Å from the middle of the defect's anions, or from the O that has most of a lone hole, as are a form's distances to the chosen site and to other forms. The film's change leaves out any atom that is added or taken out, with its bonds.", "film's_making": "The film is modelled by 8 cubic, periodic and stoichiometric cells of 168 atoms, with no surface and no hydrogen of their own. A learned potential cooled each from a melt, at 10 K/ps from 1,900 to 700 K, at no pressure. r²SCAN relaxed the cells to zero pressure, though a cube keeps a shear stress of about 1 GPa, and aged them: it put a vacancy (neutral, and +2) or a proton at each O, or a hydride beside each metal atom, relaxed, undid that and relaxed again, and kept any form that was over 0.04 eV lower with no O–O or metal–metal bond. A wider search can still find lower ones. A sputtered or ALD film isn't made so, and its structure may differ.", "known_errors": "At 30 sites of ten such defects in three compositions, r²SCAN's search was repeated with up to twice the starts and other random shakes. Of their 55 forms, 51 kept their energy within 0.05 eV. The other four differed by 0.3 to 0.5 eV (20 to 35% of r²SCAN's mean gap), two each way, so a search can miss a lower form. In cells four times as large, relaxed again in r²SCAN at the lower cutoff and with no new search, 55 formation energies moved by 0.13 eV, and 39 levels by 0.12 (root mean squares; both about 9% of that gap). Those of charged added O, of two holes and of two trapped electrons moved by up to 0.5. At the same structures, 16 r²SCAN levels differed in VASP by 0.04 eV, and 47 formation energies by 0.08 (root mean squares; 3 and 6% of that gap).", "lab_check": "No energy or level of this defect in an amorphous film was compared with a measurement, so those and their trends with composition are unchecked. In crystals, the enthalpies of making ZnCl₂, GaCl₃ and InCl₃ from their metals' oxides and Cl₂, with O₂ given off, were compared with measured ones, at 298 K and with r²SCAN's harmonic modes. HSE06's were 0.06 eV off for each Cl (a root mean square; 25% of these small enthalpies), within our bar of 0.2 eV, r²SCAN's 28%, DD-PBE0's 24% and HISS's 9%. HSE06's changes between metals were off by 12% of the measured changes, within our bar of 50%. None has dispersion, which would lower these open crystals, so errors may cancel there. HSE06's gap of amorphous InGaZnO₄ is 21% under measured ones, and DD-PBE0's and HISS's are 8 to 9% over.", "cell": {"atoms": "In42 Ga14 Zn14 O98", "side_Å": 12.91, "film's_density_g/cm³": 6.27}, "site": "cell 2, site 159, an O that was chosen at random, apart from its cell's others", "cell's_gap_eV": {"r²SCAN": 1.07, "HSE06": 2.12, "DD-PBE0": 2.9, "HISS": 3.01, "HSE06, relaxed": 2.19}, "calculated_static_permittivity_in_the_correction": 13.9, "charges": [{"charge": "−1", "starting_structures": "45", "it_is": "a chloride ion", "its_anions": [{"atom": "Cl", "its_metals_(and_how_many_O_each_has)": "In at 2.52 Å (5 O), In at 2.56 Å (5 O), In at 2.71 Å (4 O)", "Bader_charge_e": -0.65}], "from_the_chosen_site_Å": 6.67, "film's_change": {"furthest_move": "O by 2.58 Å", "move_over_0.5_Å": "12 O, 1 Ga and 6 In", "bonds_broken": "9 In–O, 1 Ga–O and 1 Zn–O", "bonds_made": "9 In–O, 2 Ga–O and 1 Zn–O"}, "atoms_within_3.5_Å_xyz": "Cl 0.00 0.00 0.00; In 1.74 -1.56 0.92; In -0.39 -1.54 -2.01; In -0.23 2.69 0.25; O -2.44 -0.40 -1.28; O 0.53 2.06 2.06; O 2.89 0.39 0.87; O 1.26 -2.64 -0.92; O -1.90 -1.47 2.08; O 1.29 2.69 -1.18; O -1.84 2.52 -1.01; Ga 2.02 1.09 2.57; In -2.83 -2.01 0.16", "its_own_atoms'_wavenumbers_cm⁻¹": [265, 257, 114], "formation_energy_eV": {"r²SCAN": -0.54, "HSE06": -0.67, "DD-PBE0": -1.07, "HISS": -1.68, "HSE06, relaxed": -0.7}, "of_which_the_images'_correction_in_r²SCAN_eV": 0.13, "to_add_for_a_free_energy_eV": {"against": "1 bar of Cl₂"}}], "notes": ["At charge −1, this is the form into which it settled while its hops were searched, 0.11 eV under the first search's lowest in r²SCAN.", "At charge −1, the film doesn't go back once the defect is undone, but in r²SCAN stays 0.25 eV over where it began."], "note_on_the_runs": "A run of rough relaxations has up to four, with the time of all and the steps of the longest.", "run_times": ["rough r²SCAN relaxations of a search, in our DFT code, 17 runs (168 to 169 atoms): 108 to 1,525 s each on 4 vCPUs (AMD EPYC, AMD EPYC 9755, Intel Xeon).", "relaxations with a learned potential, and not DFT (169 atoms): 7 s on one shared H100.", "r²SCAN relaxation and single point, in our DFT code, 3 runs (168 to 169 atoms): 226 to 278 s each on 8 vCPUs (AMD EPYC, AMD EPYC 9755, Intel Xeon 6975P-C).", "single points in HSE06, DD-PBE0, HISS, with the search for lower states, in our DFT code, 2 runs (169 atoms): 42 to 44 s each on one H100.", "HSE06 relaxation and single point, in our DFT code, 2 runs (169 atoms): 24 s each on one H100.", "r²SCAN force constants by finite differences, in our DFT code, 3 runs (168 to 169 atoms): 233 to 629 s each on 8 vCPUs (AMD EPYC, Intel Xeon, Intel Xeon 6975P-C).", "the molecule Cl₂ in each method, with its modes, in our DFT code (2 atoms): 277 s on 8 vCPUs (Intel Xeon).", "r²SCAN relaxation and single point, in our DFT code (168 atoms): 20 s on one H200.", "single points in HSE06, DD-PBE0, HISS, with the search for lower states, in our DFT code (168 atoms): 60 s on one H200.", "HSE06 relaxation and single point, in our DFT code (168 atoms): 28 s on one H200.", "single points in r²SCAN, HSE06, DD-PBE0, HISS, with the search for lower states, in our DFT code (168 atoms): 138 s on one H200.", "single points in HSE06, with the search for lower states, in our DFT code (168 atoms): 41 s on one H200."]}